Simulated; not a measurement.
{"formula": "ZnMoTeO6", "space_group": "P2_12_12", "property": "quasiparticle band gap", "method": {"name": "G₀W₀ from r²SCAN with the DFT code's correction for the incomplete basis and the self-energy's off-diagonal terms, without phonons or spin–orbit coupling, but for the values that name the coupling", "program": "The DFT code, with the basis correction and the off-diagonal terms from", "known_error": "In our tests on 8 compounds of Zn, G₀W₀ from r²SCAN with the basis correction and the self-energy's diagonal alone missed 4 measured band gaps by 0.3 eV on average (by 11% in the median) and by 0.6 at worst, and was too wide in 3 and too narrow in 1. It lay from 0.13 eV below to 1.20 eV above the 4 measured optical gaps, which excitons can lower, and differed from them by 18% in the median. Spin–orbit coupling was included in those tests. This record also has the off-diagonal terms, which usually narrow the gaps of Zn's oxides. With them and with spin–orbit coupling, in 3 compounds of Zn, G₀W₀ from r²SCAN missed 3 measured band gaps by 0.2 eV on average (by 9% in the median) and by 0.3 at worst, and was too wide in 2 and too narrow in 1."}, "notes": ["For the gap with spin–orbit coupling, each band edge is moved as the coupling moves it in r²SCAN.", "Excitons absorb light below this gap: by some tens of meV in a covalent semiconductor, by up to several tenths of an eV in an oxide, and by 1 to 4 eV where molecular ions or separate groups, such as NO₂⁻ or VO₄³⁻, hold them.", "Coordinates of k are in the reciprocal axes of the conventional cell."], "values": {"band_gap_eV": 4.72, "gap_type": "indirect, but nearly direct", "valence_top_at": "zone-boundary point k = (0.5, 0.5, 0.5)", "conduction_bottom_at": "zone-boundary point k = (0.5, 0, 0.5)", "least_direct_gap_eV": 4.77, "least_direct_gap_at": "near k = (0.44, 0, 0.5)", "numerical_error_eV": 0.25, "quasiparticle_weight_at_valence_top": 0.77, "quasiparticle_weight_at_conduction_bottom": 0.78, "gap_between_the_same_states_in_r²SCAN_eV": 3.28, "gap_between_the_same_states_with_bare_exchange_eV": 11.9, "band_gap_with_spin_orbit_eV": 4.67, "gap_type_with_spin_orbit": "indirect", "valence_top_with_spin_orbit_at": "near k = (0.33, 0.42, 0.5)", "least_direct_gap_with_spin_orbit_eV": 4.75}, "structure": {"cell": {"a": 5.019, "b": 5.241, "c": 8.812}, "sites": [["Zn", "2a", 0, 0, 0.0237], ["Mo", "2b", 0, 0.5, 0.6892], ["Te", "2b", 0, 0.5, 0.2478], ["O", "4c", 0.1523, 0.2845, 0.5721], ["O", "4c", 0.2238, 0.6745, 0.1072], ["O", "4c", 0.2367, 0.1772, 0.2068]], "relaxed_in": "r²SCAN+rVV10", "starting_structure": "a measured one from the Crystallography Open Database"}, "ground_state": {"method": "r²SCAN+rVV10", "program": "dft", "energy_above_hull_meV_per_atom": 13, "band_gap_eV": 3.26, "band_gap_with_spin_orbit_eV": 3.23, "magnetic_order": "none"}, "notes_on_the_results": {"notes": ["G₀W₀ starts from r²SCAN without rVV10, whose gap on this structure is 3.27 eV.", "Other k-points, in another valley or along a flat band, lie so near an edge in energy that whether the gap is direct is too close to tell. Taken at face value, the valence band is about as high at a point near k = (0.25, 0.42, 0.5) as at the zone-boundary point k = (0.5, 0.5, 0.5), and the conduction band is 0.04 eV higher at the zone-boundary point k = (0.5, 0, 0) than at the zone-boundary point k = (0.5, 0, 0.5).", "On 32 k-points, with the screening and the empty bands cut off at 100 eV, G₀W₀'s gap is an unconverged 4.71 eV between the two states that form the edges with the basis correction, but before the bands mix. Extrapolating the mesh, from 16 and 32 points, changes that by −0.02 eV. The DFT code's own correction for the incomplete basis, taken from two further runs on that finer mesh, one without it and one with it and with the program's own choice of bands and screening cutoff, changes it by +0.06 eV. The self-energy's off-diagonal terms, which let the bands mix, are from one more run on that mesh, and change the gap by −0.03 eV. The numerical error is about ±0.25 eV, mostly from the basis. The basis's share of that error isn't measured for this crystal, but is taken as 40% of the correction, and at least 0.25 eV. That of the mixing isn't estimated, and is left out.", "Where r²SCAN mixes Zn's filled 3d levels into the valence top, the off-diagonal terms can undo part of that and raise the top, though no second code has checked by how much.", "The weights Z, the gaps between the same states and any remark on the bands' order are for the states before they mix.", "The compact d levels of Zn converge very slowly with the basis in GW, so where they form a band edge, the gap rests on the DFT code's correction for that basis, and may be off by a few tenths of an eV. Its accuracy isn't established for Zn, where the error may be larger.", "The quasiparticle equation is linearised, but for the off-diagonal terms' effect, which is the difference between its roots with and without them. The weights Z are from the runs without the basis correction.", "The DFT code gives the quasiparticle levels and their correction for the basis, and our own scripts extrapolate them in k-points and interpolate them onto a denser mesh of k-points."]}, "run_times": {"this_property": ["G₀W₀@r²SCAN quasiparticle energies with their ground state (18 atoms, 16 k-points, 604 bands, 100 eV screening cutoff): 2.1 min on 4 vCPUs (Intel Xeon).", "G₀W₀@r²SCAN quasiparticle energies with their ground state (18 atoms, 32 k-points, 604 bands, 100 eV screening cutoff): 47 s on 16 vCPUs (AMD EPYC).", "r²SCAN+rVV10 single point with band energies (18 atoms, 48 k-points, bands at 6 k-points): 10 s on 4 vCPUs (AMD EPYC 9R45).", "r²SCAN+rVV10 single point with band energies (18 atoms, 48 k-points, bands at 5 k-points): 9 s on 16 vCPUs (AMD EPYC).", "G₀W₀@r²SCAN quasiparticle energies without the basis correction, with their ground state (18 atoms, 32 k-points, 604 bands, 100 eV screening cutoff): 7.9 min on 4 vCPUs (Intel Xeon).", "G₀W₀@r²SCAN quasiparticle energies with the basis correction, with their ground state (18 atoms, 32 k-points, 410 bands, 100 eV screening cutoff): 7.2 min on 4 vCPUs (Intel Xeon).", "G₀W₀@r²SCAN quasiparticle energies with the basis correction and off-diagonal terms, with their ground state (18 atoms, 32 k-points, 410 bands, 100 eV screening cutoff): 5.5 min on 4 vCPUs (Intel Xeon).", "r²SCAN single point, 2 runs (18 atoms): 11 s (48 k-points) and 30 s (150 k-points) on 4 vCPUs (Intel Xeon 6975P-C).", "r²SCAN single point with band energies (18 atoms, 48 k-points, bands at 71 k-points): 10 s on 16 vCPUs (AMD EPYC).", "r²SCAN single point with band energies, 3 runs (18 atoms, 48 k-points): from 11 s (bands at 5 k-points) to 40 s (bands at 46 k-points) on 4 vCPUs (Intel Xeon), summing to 63 s.", "r²SCAN+SOC single point with band energies (18 atoms, 48 k-points, with a search for the band edges over many further k-points): 4 s on one H100 GPU.", "Together these used 1.9 vCPU-hours and 4 s of an H100."]}}